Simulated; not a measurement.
{"formula": "Zr3CoAl3Si2", "space_group": "P-62m", "property": "magnetic moments under pressure", "method": {"name": "r²SCAN, from cells of slightly less and more volume with the shape and atoms relaxed, at 0 K", "program": "dft", "known_error": "In our tests of r²SCAN on three strongly magnetic metals, the net moment's fall with pressure was within 12% of the measured one in two of them, but three times too small in YFe₂, and in 29 crystals whose d ln m/d ln V was 1 or more, another meta-GGA found no magnetic order in half, and typically differed by a factor of two in the rest."}, "notes": ["The remaining notes are on the crystal's structure and ground state.", "r²SCAN puts the magnetic metals Cr, Fe and Co too low in energy beside many of their compounds, so one that has been made can seem unstable, most of all where that element is among its competing phases.", "r²SCAN can give a metal moments that are too large, or that the real one lacks, and can choose the wrong order."], "values": {"log_moment_slope_with_log_volume": 1.4, "hydrostatic_bulk_modulus_GPa": 136}, "structure": {"cell": {"a": 6.643, "c": 3.872}, "sites": [["Zr", "3f", 0.3953, 0, 0], ["Co", "1a", 0, 0, 0], ["Al", "3g", 0.7618, 0, 0.5], ["Si", "2d", "1/3", "2/3", 0.5]], "relaxed_in": "r²SCAN", "starting_structure": "a calculated one from the Alexandria database"}, "ground_state": {"method": "r²SCAN", "program": "dft", "energy_above_hull_meV_per_atom": 47, "magnetic_order": "ferromagnetic"}, "notes_on_the_results": {"notes": ["With 2% less and more volume (steps of 0.02 in ln V), and the shape and atoms relaxed, in the same magnetic order, the pressure changes by +2.83 and −2.60 GPa, which is a bulk modulus of 136 GPa. Each 1% of volume changes a by 0.34% and c by 0.32%.", "The integral of the spin density's size, which is 0.22 μB per atom, changes by −2.86% when squeezed and by +2.76% when stretched, so d ln m/d ln V is 1.40. The net moment changes by −0.024 and +0.023 μB per formula unit."]}, "run_times": {"this_property": ["r²SCAN relaxation in a fixed cell, 5 runs (9 atoms, 832 k-points, spin-polarised): from 8 s (1 step) to 29 s (3 steps) on 16 vCPUs, summing to 82 s."]}}